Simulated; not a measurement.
{"series": "Ions by the loss of Cl from GaCl₃₋ₙ(OH)ₙ, in the gas", "what_changes": "the number of Cl ligands that OH replaces, n", "about": "These values are gathered from the members' own records, and the series may have further members that aren't given here. A pair of members is compared in the methods that have both. The methods disagree on it if two put it in opposite orders, each by more than any stated margin, and it's otherwise too close to tell if one is within that margin. Signs are counted likewise. A percentage is null where the mean size is within the margin. Agreement between methods doesn't show that they're right.", "quantities": [{"quantity": "the threshold at 0 K of dissociative attachment, with the electron on what is lost, in eV", "methods_and_checks": ["A threshold is the least energy that an electron has to bring for the parts at rest, with no barrier or resonance calculated, and a negative one means that the step gives out energy. Single points in PySCF, in a triple-zeta basis with diffuse functions (quadruple zeta for CCSD(T)), on ωB97X-D3(BJ) structures, with a shared spin–orbit shift and, unless the value is vertical, zero-point energy. A member may never have been made. Each ion has the lowest form that any start reached. Other isomers weren't searched for, and may lie lower. Thresholds of attachment aren't checked against measurements."], "members": [{"member": "e⁻ + GaCl2(OH) → GaCl(OH) + Cl⁻", "ωB97M-V": 0.6, "PBE0-D3(BJ)": 0.61, "r²SCAN-D4": 0.56, "B2GP-PLYP-D3(BJ)": 0.66, "CCSD(T)": 0.71}, {"member": "e⁻ + GaCl(OH)2 → Ga(OH)2 + Cl⁻", "ωB97M-V": 0.68, "PBE0-D3(BJ)": 0.69, "r²SCAN-D4": 0.63, "B2GP-PLYP-D3(BJ)": 0.74, "CCSD(T)": 0.8}], "agreement": {"margin": 0.05, "all methods": {"on_each_member's_sign": {"agree": 2, "disagree": 0}, "on_each_pair's_order": {"agree": 1, "disagree": 0}}, "PBE0-D3(BJ) against ωB97M-V": {"on_each_member's_sign": {"agree": 2, "disagree": 0}, "on_each_pair's_order": {"agree": 1, "disagree": 0}, "mean_difference": 0.01, "mean_absolute_difference_as_percent_of_the_mean_size": 1.6, "mean_absolute_difference_in_changes_between_members_as_percent_of_their_mean_size": 0.0}, "r²SCAN-D4 against ωB97M-V": {"on_each_member's_sign": {"agree": 2, "disagree": 0}, "on_each_pair's_order": {"agree": 1, "disagree": 0}, "mean_difference": -0.045, "mean_absolute_difference_as_percent_of_the_mean_size": 7.0, "mean_absolute_difference_in_changes_between_members_as_percent_of_their_mean_size": 12.5}, "B2GP-PLYP-D3(BJ) against ωB97M-V": {"on_each_member's_sign": {"agree": 2, "disagree": 0}, "on_each_pair's_order": {"agree": 1, "disagree": 0}, "mean_difference": 0.06, "mean_absolute_difference_as_percent_of_the_mean_size": 9.4, "mean_absolute_difference_in_changes_between_members_as_percent_of_their_mean_size": 0.0}, "CCSD(T) against ωB97M-V": {"on_each_member's_sign": {"agree": 2, "disagree": 0}, "on_each_pair's_order": {"agree": 1, "disagree": 0}, "mean_difference": 0.115, "mean_absolute_difference_as_percent_of_the_mean_size": 18.0, "mean_absolute_difference_in_changes_between_members_as_percent_of_their_mean_size": 12.5}}}, {"quantity": "the threshold at 0 K of dissociative ionisation, in eV", "methods_and_checks": ["A threshold is the least energy that an electron has to bring for the parts at rest, with no barrier or resonance calculated, and a negative one means that the step gives out energy. Single points in PySCF, in a triple-zeta basis with diffuse functions (quadruple zeta for CCSD(T)), on ωB97X-D3(BJ) structures, with a shared spin–orbit shift and, unless the value is vertical, zero-point energy. A member may never have been made. Each ion has the lowest form that any start reached. Other isomers weren't searched for, and may lie lower. The check that follows covers only the members that are marked as within it. On 16 measured thresholds of dissociative ionisation (of halomethanes, three hydrides and three carbonyls), ωB97M-V is off by a mean of 0.25 eV (2.1%), which passes the limit of 3% that was set beforehand, as do its trends."], "members": [{"member": "e⁻ + GaCl2(OH) → GaCl(OH)⁺ + Cl + 2 e⁻", "ωB97M-V": 12.14, "PBE0-D3(BJ)": 12.13, "r²SCAN-D4": 12.24, "B2GP-PLYP-D3(BJ)": 12.11, "CCSD(T)": 12.19}, {"member": "e⁻ + GaCl(OH)2 → Ga(OH)2⁺ + Cl + 2 e⁻", "ωB97M-V": 12.03, "PBE0-D3(BJ)": 12.02, "r²SCAN-D4": 12.12, "B2GP-PLYP-D3(BJ)": 11.99, "CCSD(T)": 12.09}], "agreement": {"margin": 0.05, "all methods": {"on_each_member's_sign": {"agree": 2, "disagree": 0}, "on_each_pair's_order": {"agree": 1, "disagree": 0}}, "PBE0-D3(BJ) against ωB97M-V": {"on_each_member's_sign": {"agree": 2, "disagree": 0}, "on_each_pair's_order": {"agree": 1, "disagree": 0}, "mean_difference": -0.01, "mean_absolute_difference_as_percent_of_the_mean_size": 0.1, "mean_absolute_difference_in_changes_between_members_as_percent_of_their_mean_size": 0.0}, "r²SCAN-D4 against ωB97M-V": {"on_each_member's_sign": {"agree": 2, "disagree": 0}, "on_each_pair's_order": {"agree": 1, "disagree": 0}, "mean_difference": 0.095, "mean_absolute_difference_as_percent_of_the_mean_size": 0.8, "mean_absolute_difference_in_changes_between_members_as_percent_of_their_mean_size": 9.1}, "B2GP-PLYP-D3(BJ) against ωB97M-V": {"on_each_member's_sign": {"agree": 2, "disagree": 0}, "on_each_pair's_order": {"agree": 1, "disagree": 0}, "mean_difference": -0.035, "mean_absolute_difference_as_percent_of_the_mean_size": 0.3, "mean_absolute_difference_in_changes_between_members_as_percent_of_their_mean_size": 9.1}, "CCSD(T) against ωB97M-V": {"on_each_member's_sign": {"agree": 2, "disagree": 0}, "on_each_pair's_order": {"agree": 1, "disagree": 0}, "mean_difference": 0.055, "mean_absolute_difference_as_percent_of_the_mean_size": 0.5, "mean_absolute_difference_in_changes_between_members_as_percent_of_their_mean_size": 9.1}}}, {"quantity": "the threshold at 0 K of dissociative attachment, with the electron on what remains, in eV", "methods_and_checks": ["A threshold is the least energy that an electron has to bring for the parts at rest, with no barrier or resonance calculated, and a negative one means that the step gives out energy. Single points in PySCF, in a triple-zeta basis with diffuse functions (quadruple zeta for CCSD(T)), on ωB97X-D3(BJ) structures, with a shared spin–orbit shift and, unless the value is vertical, zero-point energy. A member may never have been made. Each ion has the lowest form that any start reached. Other isomers weren't searched for, and may lie lower. Thresholds of attachment aren't checked against measurements."], "members": [{"member": "e⁻ + GaCl2(OH) → GaCl(OH)⁻ + Cl", "ωB97M-V": 1.46, "PBE0-D3(BJ)": 1.55, "r²SCAN-D4": 1.59, "B2GP-PLYP-D3(BJ)": 1.54, "CCSD(T)": 1.53}, {"member": "e⁻ + GaCl(OH)2 → Ga(OH)2⁻ + Cl", "ωB97M-V": 2.17, "PBE0-D3(BJ)": 2.27, "r²SCAN-D4": 2.27, "B2GP-PLYP-D3(BJ)": 2.24, "CCSD(T)": 2.22}], "agreement": {"margin": 0.05, "all methods": {"on_each_member's_sign": {"agree": 2, "disagree": 0}, "on_each_pair's_order": {"agree": 1, "disagree": 0}}, "PBE0-D3(BJ) against ωB97M-V": {"on_each_member's_sign": {"agree": 2, "disagree": 0}, "on_each_pair's_order": {"agree": 1, "disagree": 0}, "mean_difference": 0.095, "mean_absolute_difference_as_percent_of_the_mean_size": 5.2, "mean_absolute_difference_in_changes_between_members_as_percent_of_their_mean_size": 1.4}, "r²SCAN-D4 against ωB97M-V": {"on_each_member's_sign": {"agree": 2, "disagree": 0}, "on_each_pair's_order": {"agree": 1, "disagree": 0}, "mean_difference": 0.115, "mean_absolute_difference_as_percent_of_the_mean_size": 6.3, "mean_absolute_difference_in_changes_between_members_as_percent_of_their_mean_size": 4.2}, "B2GP-PLYP-D3(BJ) against ωB97M-V": {"on_each_member's_sign": {"agree": 2, "disagree": 0}, "on_each_pair's_order": {"agree": 1, "disagree": 0}, "mean_difference": 0.075, "mean_absolute_difference_as_percent_of_the_mean_size": 4.1, "mean_absolute_difference_in_changes_between_members_as_percent_of_their_mean_size": 1.4}, "CCSD(T) against ωB97M-V": {"on_each_member's_sign": {"agree": 2, "disagree": 0}, "on_each_pair's_order": {"agree": 1, "disagree": 0}, "mean_difference": 0.06, "mean_absolute_difference_as_percent_of_the_mean_size": 3.3, "mean_absolute_difference_in_changes_between_members_as_percent_of_their_mean_size": 2.8}}}]}